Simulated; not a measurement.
{"formula": "TiVO4", "space_group": "Pm", "property": "Bader charges", "method": {"name": "r²SCAN+U (U = 1.4 eV on Ti and 1 eV on V), with Bader's analysis of the density", "program": "our DFT code", "known_error": "In our tests on over 100 crystals, our DFT code's and VASP's mean charges of an element differed by 0.01 e in the median, and by about 0.3 e at most, in perchlorates, where our DFT code's match a calculation with all the electrons."}, "notes": ["Sites are numbered by element in the order of the structure's list, and are given only where an element's atoms differ by 0.05 e or more.", "A Bader charge is not an oxidation state: in a salt it's usually smaller, and in an alloy it also counts how the atoms share the space.", "Our own script averages the atoms' charges, and gives any maximum of the density on a bond between two like atoms of a non-metal or metalloid to those atoms.", "The remaining notes are on the crystal's structure and ground state.", "r²SCAN+U can choose the wrong magnetic order, or give one to a crystal that really has none.", "A U can give moments to a compound with one d electron that really has none, as it does the metal SrVO₃, and VO₂, whose ions really pair."], "caution": "The crystal's structure or ground state is in some doubt; see the notes after the results.", "values": {"mean_charges_e": {"Ti": 2.4, "V": 2.23, "O": -1.16}, "charges_of_unlike_sites_e": {"O1": -1.11, "O2": -1.16, "O3": -1.18, "O4": -1.19, "O5": -1.18, "O6": -1.19, "O7": -1.11, "O8": -1.16, "O9": -1.11, "O10": -1.16, "O11": -1.11, "O12": -1.16, "O13": -1.18, "O14": -1.19, "O15": -1.18, "O16": -1.19}, "mean_basin_volumes_Å3": {"Ti": 6.9, "V": 7.0, "O": 13.4}}, "structure": {"cell": {"a": 3.694, "b": 3.829, "c": 19.156, "beta": 90.35}, "sites": [["Ti", "1a", 0, 0, 0], ["Ti", "1a", 0.0137, 0, 0.5], ["Ti", "1b", 0.484, 0.5, 0.25], ["Ti", "1b", 0.5078, 0.5, 0.75], ["V", "1a", 0.4507, 0, 0.8685], ["V", "1a", 0.5468, 0, 0.3685], ["V", "1b", 0.9428, 0.5, 0.1185], ["V", "1b", 0.9585, 0.5, 0.6185], ["O", "1a", 0.0041, 0, 0.3884], ["O", "1a", 0.0071, 0, 0.5994], ["O", "1a", 0.4975, 0, 0.7694], ["O", "1a", 0.4945, 0, 0.9737], ["O", "1a", 0.4953, 0, 0.2694], ["O", "1a", 0.5085, 0, 0.4737], ["O", "1a", 0.9944, 0, 0.8885], ["O", "1a", 0.9909, 0, 0.0994], ["O", "1b", 0.4866, 0.5, 0.1385], ["O", "1b", 0.4968, 0.5, 0.3494], ["O", "1b", 0.5022, 0.5, 0.6385], ["O", "1b", 0.4987, 0.5, 0.8494], ["O", "1b", 0.9896, 0.5, 0.0194], ["O", "1b", 0.9876, 0.5, 0.2237], ["O", "1b", 1.0034, 0.5, 0.5194], ["O", "1b", 1.0023, 0.5, 0.7237]], "relaxed_in": "r²SCAN+U (U = 1.4 eV on Ti and 1 eV on V)", "starting_structure": "a calculated one from the Alexandria database"}, "ground_state": {"method": "r²SCAN+U", "program": "our DFT code", "energy_above_hull_meV_per_atom": 28, "magnetic_order": "ferromagnetic", "kind_of_order_is_decided_in_this_method": false}, "notes_on_the_results": {"notes": ["The remaining notes are on the crystal's structure and ground state.", "Another structure of this formula, one from Alexandria in space group C2/m, lies 23 meV per atom below the crystal.", "The magnetic order is undecided, since the lowest states are too close to rank with confidence."]}, "run_times": {"this_property": ["Our DFT code, r²SCAN+U single point with Bader charges (24 atoms, 200 k-points, spin-polarised): 85 s on 16 vCPUs (AMD EPYC)."]}}